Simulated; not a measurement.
{"formula": "Pb2TmSbO6", "space_group": "R-3", "property": "phonon spectrum", "method": {"name": "harmonic phonons by finite displacements in r²SCAN", "program": "Our DFT code for the forces and phonopy 4.13 for the interpolation, with our own scripts for the force constants and sums", "known_error": "In our tests of r²SCAN, 11 of 136 crystals with a measured structure had an imaginary mode, and in 7 crystals whose lowest mode was at 20i to 73i cm⁻¹, VASP's lay within 9 cm⁻¹ of it."}, "notes": ["The force constants are from frozen waves at 4 distinct wavevectors, on a superlattice that is at least 11 Å across.", "The LO–TO splitting is from Born charges and ε∞ found by perturbation theory in our DFT code with r²SCAN.", "The zone's boundary is listed only where a wave doubles the cell.", "The dispersion's lines are in the reciprocal axes of the conventional cell, and run from Γ up to the wave that doubles the primitive cell. A point with * is interpolated, which is least sure for the lowest branches, and can make a real mode imaginary. At ζ = 0 the longitudinal modes have their shift for that direction.", "A negative frequency is an imaginary one.", "Wavevectors q are in the reciprocal axes of the conventional cell.", "The vibrations are calculated without spin–orbit coupling, which can shift them with such heavy atoms.", "Our tests of these vibrations against measurement had no crystal with a partly filled 4f shell in the core.", "The remaining notes are on the crystal's structure and ground state.", "Tm is calculated as trivalent, with its 4f electrons held in the core, so their moment and levels are left out. Its PAW file is pslibrary's, regenerated with an added f projector that was set by agreement with VASP.", "Tm's empty 4f level may really lie below the conduction band, and narrow the gap.", "The gap in r²SCAN is usually too narrow, unless a real 4f level lies inside it.", "With spin–orbit coupling a gap in r²SCAN is usually too narrow, so it needn't be nearer the real one than the gap without.", "The ground state's values with spin–orbit coupling are our DFT code's without it, plus the changes that VASP finds in r²SCAN, since our DFT code can't add it with our PAW files that hold 4f electrons in the core."], "caution": "Some of these results are doubtful; see the notes after them.", "structure": {"cell": {"a": 5.887, "c": 14.068}, "sites": [["Pb", "6c", 0, 0, 0.2615], ["Tm", "3a", 0, 0, 0], ["Sb", "3b", 0, 0, 0.5], ["O", "18f", 0.0266, 0.4532, 0.2504]], "relaxed_in": "r²SCAN", "starting_structure": "a calculated one from the Materials Project"}, "values": {"has_imaginary_modes": true, "most_imaginary_frequency_cm-1": -12, "most_imaginary_at": "q = (1/2, 0, 1/2)", "highest_frequency_cm-1": 752, "optical_frequencies_at_gamma_cm-1": [51, 53, 53, 54, 54, 54, 126, 126, 165, 168, 168, 220, 244, 244, 287, 307, 307, 309, 317, 342, 342, 572, 572, 609, 614, 614, 752], "frequencies_at_zone_boundary_cm-1": {"q = (1/2, 0, 1/2)": [-12, 37, 44, 46, 56, 68, 77, 103, 140, 143, 153, 160, 165, 187, 201, 238, 260, 276, 305, 312, 317, 335, 418, 430, 534, 558, 625, 633, 723, 728], "q = (0, 1/2, 1)": [24, 37, 47, 50, 56, 73, 90, 99, 111, 124, 146, 184, 192, 193, 215, 236, 249, 280, 313, 317, 334, 336, 420, 440, 576, 594, 613, 621, 684, 734], "q = (0, 0, 3/2)": [45, 45, 61, 61, 62, 69, 112, 112, 142, 154, 154, 163, 163, 203, 225, 258, 258, 280, 326, 326, 333, 333, 396, 404, 558, 558, 623, 623, 714, 739]}, "dispersion_cm-1": {"(ζ, 0, 0)": {"ζ = 0": [0, 0, 0, 51, 53, 54, 54, 54, 111, 126, 126, 165, 168, 220, 225, 244, 244, 287, 307, 309, 317, 342, 342, 432, 572, 572, 609, 614, 683, 752], "ζ = 3/4*": [36, 43, 53, 54, 62, 76, 93, 107, 139, 146, 150, 164, 182, 187, 204, 247, 267, 274, 309, 317, 328, 339, 400, 426, 558, 573, 610, 628, 709, 736], "ζ = 3/2": [24, 37, 47, 50, 56, 73, 90, 99, 111, 124, 146, 184, 192, 193, 215, 236, 249, 280, 313, 317, 334, 336, 420, 440, 576, 594, 613, 621, 684, 734]}, "(ζ, ζ, 0)": {"ζ = 0": [0, 0, 0, 51, 53, 54, 54, 54, 111, 126, 126, 165, 168, 220, 225, 244, 244, 287, 307, 309, 317, 342, 342, 432, 572, 572, 609, 614, 683, 752], "ζ = 1/3*": [23, 38, 44, 52, 65, 76, 89, 107, 127, 146, 155, 159, 176, 179, 199, 245, 264, 272, 310, 317, 321, 343, 425, 427, 546, 590, 606, 630, 716, 725], "ζ = 1/2": [24, 37, 47, 50, 56, 73, 90, 99, 111, 124, 146, 184, 192, 193, 215, 236, 249, 280, 313, 317, 334, 336, 420, 440, 576, 594, 613, 621, 684, 734]}, "(0, 0, ζ)": {"ζ = 0": [0, 0, 0, 53, 53, 54, 54, 54, 104, 126, 126, 168, 168, 220, 235, 244, 244, 294, 307, 307, 317, 342, 342, 415, 572, 572, 614, 614, 677, 752], "ζ = 3/4*": [37, 37, 52, 56, 56, 80, 81, 81, 105, 142, 142, 169, 169, 219, 223, 251, 251, 284, 312, 312, 341, 341, 355, 416, 564, 564, 619, 619, 692, 749], "ζ = 3/2": [45, 45, 61, 61, 62, 69, 112, 112, 142, 154, 154, 163, 163, 203, 225, 258, 258, 280, 326, 326, 333, 333, 396, 404, 558, 558, 623, 623, 714, 739]}}, "density_of_states": {"bin_width_cm-1": 40, "percent_of_modes": [6, 15, 7, 10, 10, 3, 9, 7, 6, 1, 6, 0, 0, 2, 5, 7, 0, 3, 3], "percent_imaginary": "<0.1"}, "mean_frequency_cm-1": null, "zero_point_energy_meV_per_atom": null, "vibrational_entropy_J_per_K_mol_atoms": null, "isochoric_heat_capacity_J_per_K_mol_atoms": null}, "ground_state": {"method": "r²SCAN", "program": "our DFT code", "energy_above_hull_meV_per_atom": 24, "magnetic_order_without_4f_moments": "none"}, "notes_on_the_results": {"notes": ["There are imaginary modes at 1 of the 4 wavevectors that were calculated. The lowest calculated mode is 12i cm⁻¹ at q = (1/2, 0, 1/2). It has 67% of its kinetic energy on Pb and 32% on O. O moves furthest. So the crystal would probably distort at 0 K, unless zero-point motion prevents it. Heat can make such a structure stable, which harmonic phonons can't show.", "The optical frequencies at Γ are without the shift of the longitudinal modes, which takes none above the highest.", "The sums over the modes don't count as values, since they need every mode to be real. With every imaginary mode taken as a real one of the same size, the sums over the zone give a mean frequency of 278 cm⁻¹, a zero-point energy of 51.7 meV per atom, and at 298 K an entropy of 29.0 and a heat capacity of 20.6 J/(K·mol of atoms). The lowest gap in the spectrum runs from 440 to 534 cm⁻¹.", "The remaining notes are on the crystal's structure and ground state.", "Another structure of this formula, one from the Materials Project in space group C2/c, lies 7 meV per atom below the crystal.", "The ground state's band edges weren't searched for again with spin–orbit coupling, so its gap with that may be too wide."]}, "run_times": {"this_property": ["Our DFT code, r²SCAN single point, 51 runs: from 8 s (10 atoms, 4×4×4 k-mesh) to 38 s (20 atoms, 32 k-points) on 4 vCPUs (AMD EPYC), summing to 16 min.", "Our DFT code, r²SCAN DFPT permittivity and Born charges with their ground state (10 atoms, 4×4×4 k-mesh, 6×6×6 k-mesh for the field's response in a reduced basis, 8×8×8 k-mesh for the sum of the electric susceptibility): 79 s on 16 vCPUs (AMD EPYC).", "phonopy, phonon spectrum and thermal properties from given force constants (10 atoms): 4 s on 4 vCPUs (AMD EPYC).", "phonopy, phonon density of states from given force constants (10 atoms): 3 s on 4 vCPUs (AMD EPYC).", "phonopy, phonon dispersion from given force constants (10 atoms): 2 s on 4 vCPUs (AMD EPYC).", "Together these used 87 vCPU-minutes."]}}